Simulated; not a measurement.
{"formula": "Rb2Ba3Cu2Sb2S10", "space_group": "C2/m", "property": "dielectric response", "method": {"name": "r²SCAN perturbation theory for the field, and r²SCAN+rVV10 finite displacements for the vibrations, at 0 K", "program": "dft", "known_error": "In our tests against measurements, in r²SCAN, electronic permittivities over 5, in transition metals' compounds, were typically 16% too high (12 crystals), and static ones under 20 in those compounds were 13% off (10, mostly measured at room temperature)."}, "notes": ["Our six compounds of Cu had electronic permittivities 15 to 38% too high.", "The indices and the reflectance, at normal incidence, hold well below the gap and above the vibrations, and the polarisability is by Clausius and Mossotti's relation. A single permittivity is a mean over directions, and the single index and the reflectance follow from the mean electronic permittivity. The principal indices are listed lowest first, and the birefringence is their spread.", "Tensors have x along a and y in the plane of a and b, and a Born tensor is that of the atom at its site's listed position, with a row for each direction of the field. An element's sites are numbered in the structure's order.", "The listed frequencies are harmonic, at Γ and transverse, with each degenerate set given once. Stability away from Γ wasn't calculated.", "The values leave out spin–orbit coupling.", "The remaining notes are on the crystal's structure and ground state.", "r²SCAN+rVV10 puts Cu's and Ag's filled d levels too high, so such a compound's gap is typically 0.6 to 1.1 eV too narrow, and can close."], "values": {"static_permittivity": 12.0, "electronic_permittivity": 5.6, "ionic_permittivity": 6.45, "refractive_index": 2.37, "principal_refractive_indices": [2.202, 2.364, 2.52], "birefringence": 0.318, "reflectance_below_the_gap": 0.165, "electronic_polarisability_Å3_per_formula_unit": 70.1, "static_permittivity_tensor": [[10.9, 0, -0.2], [0, 14.6, 0], [-0.2, 0, 10.7]], "electronic_permittivity_tensor": [[5.14, 0, -0.36], [0, 6.35, 0], [-0.36, 0, 5.3]], "born_charges_e": [{"site": "Rb", "mean": 1.47, "tensor": [[1.49, 0, -0.16], [0, 1.25, 0], [0.04, 0, 1.67]]}, {"site": "Ba1", "mean": 2.92, "tensor": [[2.01, 0, -0.43], [0, 2.95, 0], [-0.4, 0, 3.81]]}, {"site": "Ba2", "mean": 2.63, "tensor": [[3.09, 0, 0.46], [0, 2.65, 0], [0.23, 0, 2.14]]}, {"site": "Cu", "mean": 0.47, "tensor": [[0.71, 0, 0.07], [0, 0.68, 0], [-0.25, 0, 0.03]]}, {"site": "Sb", "mean": 2.14, "tensor": [[1.68, 0, -0.94], [0, 2.84, 0], [-0.57, 0, 1.92]]}, {"site": "S1", "mean": -1.93, "tensor": [[-1.75, 0, 0.6], [0, -1.65, 0], [0.2, 0, -2.38]]}, {"site": "S2", "mean": -1.11, "tensor": [[-1.22, 0.03, 0.18], [-0.11, -1.06, -0.35], [0.23, -0.58, -1.04]]}, {"site": "S3", "mean": -2.02, "tensor": [[-1.89, 0.37, -0.09], [0.59, -2.56, -0.13], [0.05, -0.33, -1.6]]}], "infrared_active_frequencies_cm-1": [53, 59, 63, 64, 68, 70, 76, 82, 90, 96, 97, 101, 116, 141, 142, 151, 161, 169, 198, 211, 226, 248, 293, 316, 325, 349, 413], "permittivity_that_each_adds": [0.42, 0.28, 0.0, 0.01, 0.15, 1.22, 0.45, 0.01, 0.14, 0.77, 0.01, 0.12, 0.29, 0.01, 0.79, 0.59, 0.2, 0.19, 0.04, 0.05, 0.19, 0.08, 0.01, 0.23, 0.15, 0.05, 0.01], "other_optical_frequencies_cm-1": [45, 55, 64, 66, 72, 72, 78, 82, 85, 101, 104, 109, 113, 133, 136, 147, 173, 173, 207, 221, 254, 262, 274, 313, 321, 357, 419], "highest_polar_longitudinal_frequency_cm-1": 414}, "structure": {"cell": {"a": 15.878, "b": 7.344, "c": 9.257, "beta": 116}, "sites": [["Rb", "4i", 0.2895, 0, 0.066], ["Ba", "2a", 0, 0, 0], ["Ba", "4i", 0.1664, 0, 0.5098], ["Cu", "4h", 0, 0.2927, 0.5], ["Sb", "4i", 0.4331, 0, 0.7814], ["S", "4i", 0.3825, 0, 0.4919], ["S", "8j", 0.0653, 0.1464, 0.738], ["S", "8j", 0.1698, 0.2551, 0.2198]], "relaxed_in": "r²SCAN+rVV10", "starting_structure": "a calculated one from the Open Quantum Materials Database"}, "ground_state": {"method": "r²SCAN+rVV10", "program": "dft", "energy_above_hull_meV_per_atom": 0, "magnetic_order": "none"}, "notes_on_the_results": {"notes": ["Of the 6.45 that the ions add to the mean permittivity, 1.22 comes from the vibration at 70 cm⁻¹ (kinetic energy 35% S, 22% Rb, 20% Ba and 20% Cu), 0.79 from that at 142 cm⁻¹ (68% S and 21% Ba) and 0.77 from that at 96 cm⁻¹ (51% Ba, 17% Sb, 14% S and 11% Cu). The lowest vibration that adds 0.1 or more is at 53 cm⁻¹ (63% Ba, 23% Rb and 12% S), and adds 0.42. The polar vibrations' mean frequency, weighted by what each adds and taken over inverse squares, is 89 cm⁻¹.", "The lowest optical vibration's kinetic energy is 60% Ba, 21% Cu and 15% S, and the highest one's 100% S.", "The structure's symmetry forbids piezoelectricity."]}, "run_times": {"this_property": ["r²SCAN+rVV10 finite-difference Γ-point phonons with their ground state (19 atoms, 36 k-points): 2.8 min on 16 vCPUs (AMD EPYC).", "r²SCAN DFPT permittivity and Born charges with their ground state (19 atoms, 36 k-points, further k-points of its own for the field's response): 44 s on 16 vCPUs (AMD EPYC).", "Together these used 57 vCPU-minutes."]}}